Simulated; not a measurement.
{"formula": "CsNdHgTe3", "space_group": "Cmcm", "property": "effective masses", "method": {"name": "r²SCAN+rVV10 without spin–orbit coupling or phonons, as the bare bands' conductivity masses, averaged over each edge's carriers at 300 K", "program": "Our DFT code and BoltzTraP2 26.3.1", "known_error": "We have no test with 4f electrons in the core, and in our tests against HSE06 with spin–orbit coupling, r²SCAN's mean masses were 8% off for the electrons of 12 semiconductors and 13% off for the holes of nine, which were mostly too light."}, "notes": ["A carrier's mass is the harmonic mean over directions.", "The distance to the next band is the least at one k-point, among the states within 0.1 eV of the edge.", "Spin–orbit coupling on its heavy atoms can change the masses markedly.", "Real 4f levels, which are left out, can lie within the gap, and then take the place of a band edge.", "The remaining notes are on the crystal's structure and ground state.", "Nd is calculated as trivalent, with its 4f electrons held in the core, so their moment and levels are left out. Its PAW file is pslibrary's, regenerated with an added f projector that was set by agreement with VASP.", "The gap in r²SCAN+rVV10 is typically 20 to 30% too narrow, by our tests.", "With spin–orbit coupling a gap in r²SCAN+rVV10 is usually too narrow, so it needn't be nearer the real one than the gap without.", "The ground state's values with spin–orbit coupling are our DFT code's without it, plus the changes that VASP finds in r²SCAN, since our DFT code can't add it with our PAW files that hold 4f electrons in the core."], "caution": "The crystal's structure or ground state is in some doubt; see the notes after the results.", "values": {"electron_mass_mₑ": 0.31, "electron_masses_by_direction_mₑ": {"along a": 0.22, "along c": 0.32, "along b": 0.5}, "electron_density_of_states_mass_mₑ": 0.3, "effective_density_of_conduction_states_at_300_K_per_cm3": 4.1e+18, "conduction_bottom_at": "Γ", "distance_to_the_next_conduction_band_eV": 0.44, "hole_mass_mₑ": 0.45, "hole_masses_by_direction_mₑ": {"along a": 0.19, "along c": 1.2, "along b": 1.8}, "hole_density_of_states_mass_mₑ": 0.67, "effective_density_of_valence_states_at_300_K_per_cm3": 1.4e+19, "valence_top_at": "Γ", "distance_to_the_next_valence_band_eV": 0.09}, "structure": {"cell": {"a": 4.564, "b": 16.683, "c": 11.953}, "sites": [["Cs", "4c", 0, 0.2509, 0.25], ["Nd", "4a", 0, 0, 0], ["Hg", "4c", 0, 0.543, 0.25], ["Te", "4c", 0, 0.9338, 0.25], ["Te", "8f", 0, 0.3707, 0.5489]], "relaxed_in": "r²SCAN+rVV10", "starting_structure": "a calculated one, made by putting other elements into a structure from the Materials Project or the Crystallography Open Database and relaxing it with the learned potential PET-OMat"}, "ground_state": {"method": "r²SCAN+rVV10", "program": "our DFT code", "energy_above_hull_meV_per_atom": 0, "magnetic_order_without_4f_moments": "none"}, "notes_on_the_results": {"notes": ["The remaining notes are on the crystal's structure and ground state.", "The ground state's band edges weren't searched for again with spin–orbit coupling, so its gap with that may be too wide."]}, "run_times": {"this_property": ["Our DFT code, r²SCAN+rVV10 single point with band energies, 6 runs (12 atoms, 24 k-points): from 11 s (bands at 181 k-points) to 57 s (bands at 320 k-points) on 16 vCPUs, summing to 3.0 min.", "BoltzTraP2, band interpolation and Boltzmann transport (12 atoms, 6 bands, 446 irreducible k-points): 10 s on 4 vCPUs (AMD EPYC).", "Together these used 48 vCPU-minutes."]}}